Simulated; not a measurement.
{"formula": "InCrSe3", "space_group": "P2_1/m", "property": "magnetic ground state among collinear orders", "method": {"name": "r²SCAN+rVV10", "program": "dft", "known_error": "On insulators without a U in our tests, it told rightly whether a magnet has a net moment or is an antiferromagnet in 124 of 135, missed measured ordered moments by 0.4 μB on average, and gave an order to 9 of 22 that really have none. Its competing phases and elements may have used any of our builds. Put on one zero, their energies agreed within 0.13 meV per atom in nine of ten, but about one magnetic run in fifty ended in another state."}, "notes": ["The moments are spins alone, and a site's is that within a sphere whose radius is about 0.4 of its atom's shortest bond.", "A label such as Se1 counts that element's sites, in the structure's order.", "Without a U, the gap in r²SCAN+rVV10 of a compound with moments on an open d shell can be several times too narrow."], "caution": "Some of these results are doubtful; see the notes after them.", "structure": {"cell": {"a": 6.71, "b": 3.798, "c": 9.084, "beta": 89.42}, "sites": [["In", "2e", 0.0905, 0.25, 0.2735], ["Cr", "2e", 0.4185, 0.25, 0.6616], ["Se", "2e", 0.1233, 0.25, 0.8373], ["Se", "2e", 0.4536, 0.25, 0.1804], ["Se", "2e", 0.7362, 0.25, 0.4994]], "relaxed_in": "r²SCAN+rVV10", "starting_structure": "a calculated one from the Alexandria database"}, "values": {"magnetic_order": "antiferromagnetic", "kind_of_order_is_decided_in_this_method": true, "net_moment_μB_per_formula_unit": 0.0, "site_moments_μB": {"Cr": [2.92, -2.92], "Se1": [0.05, -0.05], "Se2": [0.11, -0.11]}, "list_of_orders": [{"order": "spins opposed in none of the Cr–Cr pairs at 3.73 Å, none at 6.50 Å, none at 6.53 Å and all at 6.62 Å", "energy_meV_per_magnetic_atom": -8.7}, {"order": "spins opposed in none of the Cr–Cr pairs at 3.73 Å, all at 6.50 Å, none at 6.53 Å and all at 6.62 Å", "energy_meV_per_magnetic_atom": -7.2}, {"order": "the ground state's order (spins opposed in all of the Cr–Cr pairs at 3.73 Å, none at 6.50 Å, all at 6.53 Å and none at 6.62 Å)", "energy_meV_per_magnetic_atom": -2.6}, {"order": "spins opposed in all of the Cr–Cr pairs at 3.73 Å, all at 6.50 Å, all at 6.53 Å and none at 6.62 Å", "energy_meV_per_magnetic_atom": -1.6}, {"order": "parallel spins", "energy_meV_per_magnetic_atom": 0}]}, "ground_state": {"method": "r²SCAN+rVV10", "program": "dft", "energy_above_hull_meV_per_atom": 46}, "notes_on_the_results": {"notes": ["By their coarse meshes of k-points, the list's energies can be several meV off.", "Another structure of this formula, one built by analogy with a form of GaCrSe₃, in space group Pnma, lies 15 meV per atom below the crystal.", "Spins are opposed in all of the Cr–Cr pairs at 3.65 Å and in none at 3.80 Å. The spins form (1 0 −1) layers 2.8 Å apart, two up and two down.", "This is the lowest state found from 11 collinear starts. The list's distances and energies, per Cr, are from rougher runs with fewer k-points, on the structure relaxed from parallel spins. With the two compared states relaxed and with the full k-points, this state lies 9.9 meV per Cr below parallel spins. The order that is lowest in the list ends 1.0 meV per Cr above this one. The list leaves out further states, from +1.7 up."]}}